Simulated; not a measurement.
{"step": "SiClN(CH3)2* → SiN(CH3)2* + Cl*", "face": "C49-TiSi₂(021)", "about": "Part of a network of reactions for the thermal atomic layer deposition of TiSi2 on itself. The slab was cut from the crystal at rev-vdW-DF2's lattice (a = 3.537, b = 13.585, c = 3.572 Å), and is 8.6 Å thick, with its lowest 56% of atoms held and Si outermost. In rev-vdW-DF2 it had the lowest surface energy, by only 0.1%, of 34 endings of 9 low-index faces that aren't polar, each in its smallest cell, at chemical potentials midway between those of the film's equilibria with its two neighbouring solids. In rev-vdW-DF2's tests of this slab with Cl, CO and an adatom, a finer k-mesh than the energies' moved an energy of adsorption by up to 0.010 eV (0.7%), a wider cell (where the site was the same) by 0.01 eV (0.8%), and more held layers by 0.04 eV (3.3%), where the percentages are of those energies' mean size. By rev-vdW-DF2's static energies this ending would take up more Si even at the film's Si-poor limit, so a lone fragment here binds to a face that would probably be partly covered. The solid TiSi2 of a cycle's reactions is the usual form, against which this one's static energy is -0.015 eV an atom in rev-vdW-DF2. The film is taken to be this form of the crystal, though it may grow in another, or be amorphous.", "method": "Plane-wave PAW DFT in our DFT code. rev-vdW-DF2 made the structures and vibrations, from starts that learned potentials proposed, and r²SCAN+rVV10, optB88-vdW and RPBE are single points on those structures. optB88-vdW is close kin to rev-vdW-DF2, so their agreement shows little, and RPBE has no dispersion, so it binds large fragments too weakly. A star marks what is adsorbed. Each fragment is alone in its cell on a clean face, where a film that grows is crowded and rough. Energies are electronic, with no zero-point energy unless they say so. The slab is Ti30Si60, with its lowest 50 atoms held, in a cell of 1.36 nm² by 27.5 Å, with a dipole correction. Its k-mesh is 2×2 shifted for structures and 3×3 for energies, which are extrapolated from a Gaussian smearing of 0.2 eV. Each energy had a search for lower electronic states. rev-vdW-DF2's also tested for a magnet, and the other methods have spin only where it found one. Wavenumbers are with the slab held still, so by the reduced mass the stretch of a bond to one of its atoms is too low, by up to about half where that atom is much the lighter. Reactants and products are each at their lowest found, and apart, from runs that aren't among those timed here. Atoms count as bonded within 1.22 times the sum of their covalent radii plus 0.1 Å, and hollows of different stacking aren't told apart.", "search": "The learned potential PET-MAD began 18 scans and 40 guesses with the bonds half made, and refined the lowest, which it also tried at 24 other places. Another learned potential climbed from 32 copies of the lowest tops. DFT tried 4 of the lowest paths, and a lower one may exist. Moves between sites and conformers are taken to be faster than the step. One calculator jumped between all these structures, which is the likely cause of any warning on its trajectory's energy.", "known_errors": ["Against 15 barriers of small molecules on Ru, Rh, Ir and NiAl, derived from measurements (three are those of functionals that match molecular beams, one of them RPBE), the mean absolute error was 0.41 eV (46% of the mean size) in rev-vdW-DF2, 0.50 (55%) in r²SCAN+rVV10, 0.35 (39%) in optB88-vdW and 0.16 (18%) in RPBE. On average rev-vdW-DF2 put the 7 from the gas 0.56 eV (77%) too low, the 5 splittings on the surface 0.29 eV (31%) too low and the 3 recombinations 0.28 eV (22%) too high. In rev-vdW-DF2, 29 differences between them of over 0.2 eV (0.87 on average) were 58% off, and 86% had the right sign. So rev-vdW-DF2 missed our pass mark (0.2 eV and 25%, with differences under 50% off and 85% right in sign). RPBE met it. Trends between faces are barely tested. No measured case had a halogen, a precursor or a large ligand, or was on Mo or a silicide.", "A random 162 steps were searched again on PET-MAD alone, about three times as hard and from another seed. In rev-vdW-DF2 its top was over 0.1 eV lower (about 14% of a typical barrier) in 24, and that much higher in 11. Only 10 of the lower ones were converged saddles that lead to the products, and those were at most 0.5 eV lower.", "As a test of the program alone, VASP made r²SCAN+rVV10 single points on the same structures for 1099 steps of smaller fragments without spin. Its barriers differed from our DFT code's by a mean 0.004 eV (0.6% of their mean size), and by at most 0.03."], "outcome": "The top is a saddle that was converged on DFT's forces, with a negative curvature along its mode. DFT relaxations from its two sides gave the structures before and after it. Those could stop at 0.05 eV/Å, so either may be a shelf and no true minimum.", "top_above_the_reactants_eV": {"rev-vdW-DF2": 0.56, "r²SCAN+rVV10": 0.68, "optB88-vdW": 0.55, "RPBE": 0.58, "range": "0.13 eV, 22% of their mean size (0.13 eV without RPBE)"}, "reaction_energy_eV": {"rev-vdW-DF2": -0.47, "r²SCAN+rVV10": -0.52, "optB88-vdW": -0.41, "RPBE": -0.55, "range": "0.14 eV, 29% of their mean size (0.11 eV without RPBE)", "signs": "agree"}, "rates": {"about": "By transition-state theory, at kT/h over the highest in free energy of the top and the two sides, with no tunnelling, diffusion or count of equivalent paths. Where two fragments meet, a constant is per site, and is to be multiplied by both coverages. The adsorbate's atoms vibrate harmonically on a rigid slab, with imaginary modes and those under 50 cm⁻¹ raised to that, which understates the entropy of what is loosely bound.", "°C": [200, 300, 400], "forward": {"rev-vdW-DF2_zero_point_change_to_the_top_eV": -0.04, "rev-vdW-DF2_prefactor_over_the_top_at_300_°C_per_s": "5.7e+13", "log10_rate_constant_per_s": {"rev-vdW-DF2": [8.2, 9.2, 10.0], "r²SCAN+rVV10": [6.9, 8.2, 9.0], "optB88-vdW": [8.3, 9.3, 10.0], "RPBE": [7.9, 9.0, 9.7], "range": [1.4, 1.1, 1.0], "range_without_RPBE": [1.4, 1.1, 1.0]}}, "backward": {"rev-vdW-DF2_zero_point_change_to_the_top_eV": 0.0, "rev-vdW-DF2_prefactor_over_the_top_at_300_°C_per_s": "3.0e+12", "log10_rate_constant_per_s": {"rev-vdW-DF2": [1.5, 3.4, 4.8], "r²SCAN+rVV10": [-0.3, 2.0, 3.5], "optB88-vdW": [2.3, 4.1, 5.3], "RPBE": [0.4, 2.5, 4.0], "range": [2.6, 2.1, 1.8], "range_without_RPBE": [2.6, 2.1, 1.8]}}}, "in_rev-vdW-DF2": {"apart": {"SiClN(CH3)2*": "N to 1 Si; Si to 2 Si and 1 Ti", "SiN(CH3)2*": "Si to 4 Si and 2 Ti", "Cl*": "Cl to 1 Si and 1 Ti"}, "along_the_path": {"before": {"eV_against_the_top_on_the_structures_mesh": -0.04, "parting_Si10–Cl11_Å": 2.21, "bonded": "Si to 1 Si and 1 Ti; Cl to 1 Ti"}, "top": {"eV_against_the_top_on_the_structures_mesh": 0.0, "parting_Si10–Cl11_Å": 2.39, "bonded": "Si to 1 Si and 1 Ti; Cl to 1 Si and 1 Ti"}, "after": {"eV_against_the_top_on_the_structures_mesh": -0.53, "parting_Si10–Cl11_Å": 3.9, "bonded": "Si to 2 Si and 1 Ti; Cl to 1 Si and 1 Ti"}}, "at_the_top": {"bonds_to_the_slab_Å": {"Si10–Si(s)": [2.39], "Si10–Ti(s)": [2.47], "Cl11–Si(s)": [2.58], "Cl11–Ti(s)": [2.63]}, "own_bonds_Å": {"C1–N5": 1.46, "N5–C6": 1.46, "N5–Si10": 1.7, "Si10–Cl11": 2.39}, "bader_charge_e": -0.34, "bader_charges_e": {"C1": 0.34, "N5": -1.46, "C6": 0.35, "Si10": 1.04, "Cl11": -0.68}, "work_function_eV": {"clean": 4.95, "with_it": 4.26}, "d_band_centre_of_the_bonded_atoms_when_clean_eV": 1.01, "largest_move_of_a_slab_atom_Å": 0.35, "wavenumbers_cm-1": "68i 49 64 75 87 132 140 169 187 199 232 282 318 379 680 978 1050 1075 1121 1153 1274 1396 1418 1421 1431 1444 1467 2895 2901 2941 2948 3002 3020", "structure_Å": "C1 0.00 0.00 3.10; H2 0.98 0.08 3.61; H3 -0.71 -0.50 3.79; H4 0.13 -0.64 2.21; N5 -0.49 1.32 2.72; C6 -0.66 2.24 3.83; H7 -1.41 1.86 4.55; H8 -0.99 3.23 3.47; H9 0.29 2.37 4.37; Si10 -0.88 1.68 1.10; Cl11 -3.13 2.44 1.34; Ti(s) -0.06 1.12 -1.16; Si(s) -0.10 3.73 0.14; Ti(s) -2.75 3.48 -1.05; Si(s) -4.54 1.41 -0.56"}}, "run_times": ["a search for a fragment's poses with the learned potential PET-MAD (101 atoms): 756 s on 16 vCPUs (Intel Xeon).", "a search for a step's saddles with the learned potential PET-MAD (101 atoms): 927 s on 16 vCPUs (AMD EPYC).", "rev-vdW-DF2 search for a saddle and its ends in our DFT code, with the learned potential PET-MAD choosing the steps, 2 runs (101 atoms): 650 to 1,051 s each on 16 vCPUs (AMD EPYC).", "rev-vdW-DF2 relaxation of a slab in our DFT code (90 atoms): 52 s on 16 vCPUs (Intel Xeon).", "rev-vdW-DF2 single point on a slab in our DFT code, with a search for lower electronic states, 3 runs (90 to 101 atoms): 22 to 360 s each on 16 vCPUs (AMD EPYC).", "r²SCAN+rVV10 single point on a slab in our DFT code, with a search for lower electronic states, 2 runs (90 to 101 atoms): 124 to 278 s each on 16 vCPUs (AMD EPYC).", "optB88-vdW single point on a slab in our DFT code, with a search for lower electronic states, 2 runs (90 to 101 atoms): 68 to 139 s each on 16 vCPUs (Intel Xeon).", "RPBE single point on a slab in our DFT code, with a search for lower electronic states, 2 runs (90 to 101 atoms): 38 to 60 s each on 16 vCPUs (AMD EPYC, Intel Xeon).", "searches for saddles and their ends with a learned potential, and not DFT (101 atoms): 19 s on one shared H100.", "rev-vdW-DF2 force constants of an adsorbate by finite differences in our DFT code, 2 runs (101 atoms): 870 to 884 s each on 16 vCPUs (AMD EPYC)."]}